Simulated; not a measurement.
{"formula": "Mg2Rh5ZnAs2", "space_group": "P4/mbm", "property": "optical response and colour of a metal", "method": {"name": "r²SCAN", "program": "dft", "known_error": "In our tests on 21 metals, its reflectance near 633 nm missed the measured one by 4 percentage points in the median, but by 19 to 28 in copper, TiN and AuAl₂, and in an earlier test by 38 in VN."}, "notes": ["The spectrum is that of independent particles, without local fields or spin–orbit coupling. The free electrons' damping isn't calculated, but taken as 0.1 eV. The transitions between bands are smeared by 0.1 eV, and their lifetimes, which would smooth peaks and dips, are left out.", "A reflectance is a flat surface's at normal incidence, and the colour is that of its mirror reflection in daylight. They and ε are means over polarisations. The film is free-standing and has that mean ε, and the sunlight is AM1.5G. The sphere is far smaller than the wavelength, and a value for a range is a mean over photon energy.", "The lowest plasmon is taken as the first energy at which ε₁ rises through zero with an ε₂ under 2, or under 5 if that zero is sharp. The strongest peak of energy loss can lie far higher. Over 8 eV ε₁ often grazes zero, so the plasmon can be many eV wide, and another zero could have counted. Its energy hasn't been tested against measurement."], "values": {"unscreened_plasma_energy_of_free_electrons_eV": 3.6, "least_unscreened_plasma_energy_over_polarisations_eV": 2.4, "polarisation_of_plasmon_and_onset": "along c", "lowest_plasmon_eV": 18.4, "interband_onset_eV": null, "reflectance_percent": {"450 nm": 46, "550 nm": 54, "633 nm": 57, "650 nm": 57}, "permittivity_at_633_nm": {"ε1": -3.0, "ε2": 16}, "interband_ε2": {"0.5 eV": 66, "0.75 eV": 50, "1 eV": 38, "1.25 eV": 26, "1.5 eV": 21, "2 eV": 15, "3 eV": 10, "5 eV": 6.8}, "plasmonic_quality_−ε1/ε2_at_633_nm": 0.19, "colour_CIELAB": {"L*": 78, "a*": -1, "b*": 7, "C*": 7}, "sunlight_absorbed_by_an_opaque_piece_percent": 42, "daylight_through_a_10_nm_film_percent": 30, "width_of_hyperbolic_range_eV": 0.0, "absorption_of_a_small_sphere_in_water_um2_per_um3": {"400 to 700 nm": 19, "700 to 1350 nm": 5.3}, "mean_interband_ε2_from_800_to_2500_nm": 38}, "structure": {"cell": {"a": 9.398, "c": 3.442}, "sites": [["Mg", "4g", 0.1696, 0.6696, 0], ["Rh", "2c", 0, 0.5, 0.5], ["Rh", "8j", 0.072, 0.2019, 0.5], ["Zn", "2a", 0, 0, 0], ["As", "4g", 0.368, 0.868, 0]], "relaxed_in": "r²SCAN", "starting_structure": "a calculated one from the Alexandria database"}, "ground_state": {"method": "r²SCAN", "program": "dft", "energy_above_hull_meV_per_atom": 79, "magnetic_order": "none"}, "notes_on_the_results": {"notes": ["The free electrons' plasma energy is 3.60 eV (2.4 across c and 5.2 along c). The plasmon is given for light polarised along c, where the crystal conducts best. That polarisation's ε₁ first rises through zero at 3.36 eV, but with an ε₂ of 8.0 that is too damped to count as a plasmon. The lowest zero that is sharp, or has little loss, is the plasmon at 18.40 eV.", "For light polarised along c, the ε₂ of the transitions between bands is already over 1 at 0.3 eV, the lowest energy that is looked at, so no onset is given. A clear window, in which it stays under 1 just above the plasmon, is looked for only where the plasmon lies under 5 eV.", "At 633 nm, by axis, ε is 2.6 + 17i across c and −14 + 14i along c. Depending on the polarisation, it reflects 49% across c and 72% along c, a contrast of 24 points by the unrounded values.", "The absorption of a small sphere of it in water has no strong, clear peak between 0.5 and 5 eV, but rises to 65 μm² per μm³ by 5 eV. The sphere's plasmon needs ε₁ near −3.5 and a small ε₂.", "From 4.30 eV to 5.96 eV, ε₁ is negative for one polarisation and positive for another, and that is the widest of several such stretches. But to count as hyperbolic it has to be larger in size than ε₂ in both, and no such range is 0.05 eV wide. Within that stretch it comes nearest at 5.16 eV, where ε is 0.89 + 6.1i across c and −0.90 + 6.2i along c."]}, "run_times": {"this_property": ["r²SCAN single point with independent-particle optics (20 atoms, 224 k-points, 112-point k-mesh for the optics, 292 bands, k·p interpolation between the k-points): 6.6 min on 4 vCPUs (Intel Xeon)."]}}